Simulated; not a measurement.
{"formula": "Nb14S5", "space_group": "Pnma", "property": "optical response and colour of a metal", "method": {"name": "r²SCAN", "program": "dft", "known_error": "In our tests on 21 metals, its reflectance near 633 nm missed the measured one by 4 percentage points in the median, but by 19 to 28 in copper, TiN and AuAl₂, and in an earlier test by 38 in VN."}, "notes": ["The spectrum is that of independent particles, without local fields or spin–orbit coupling. The free electrons' damping isn't calculated, but taken as 0.1 eV. The transitions between bands are smeared by 0.1 eV, and their lifetimes, which would smooth peaks and dips, are left out.", "A reflectance is a flat surface's at normal incidence, and the colour is that of its mirror reflection in daylight. They and ε are means over polarisations. The film is free-standing and has that mean ε, and the sunlight is AM1.5G. The sphere is far smaller than the wavelength, and a value for a range is a mean over photon energy.", "The lowest plasmon is taken as the first energy at which ε₁ rises through zero with an ε₂ under 2, or under 5 if that zero is sharp. The strongest peak of energy loss can lie far higher. Over 8 eV ε₁ often grazes zero, so the plasmon can be many eV wide, and another zero could have counted. Its energy hasn't been tested against measurement."], "structure": {"cell": {"a": 18.58, "b": 3.39, "c": 19.852}, "sites": [["Nb", "4c", 0.0079, 0.25, 0.2265], ["Nb", "4c", 0.102, 0.25, 0.3645], ["Nb", "4c", 0.1188, 0.25, 0.8333], ["Nb", "4c", 0.1385, 0.25, 0.5201], ["Nb", "4c", 0.1705, 0.25, 0.1516], ["Nb", "4c", 0.201, 0.25, 0.6779], ["Nb", "4c", 0.2553, 0.25, 0.2963], ["Nb", "4c", 0.2813, 0.25, 0.9195], ["Nb", "4c", 0.2986, 0.25, 0.5346], ["Nb", "4c", 0.3597, 0.25, 0.758], ["Nb", "4c", 0.43, 0.25, 0.1211], ["Nb", "4c", 0.4488, 0.25, 0.6155], ["Nb", "4c", 0.4502, 0.25, 0.4486], ["Nb", "4c", 0.4668, 0.25, 0.9558], ["S", "4c", 0.0966, 0.25, 0.034], ["S", "4c", 0.2892, 0.25, 0.0799], ["S", "4c", 0.3223, 0.25, 0.411], ["S", "4c", 0.3786, 0.25, 0.2386], ["S", "4c", 0.4857, 0.25, 0.8224]], "relaxed_in": "r²SCAN", "starting_structure": "a measured one from the Crystallography Open Database"}, "values": {"unscreened_plasma_energy_of_free_electrons_eV": 1.29, "polarisation_of_plasmon_and_onset": "none, as they are those of the mean ε", "lowest_plasmon_eV": 22.22, "interband_onset_eV": null, "reflectance_percent": {"450 nm": 55, "550 nm": 57, "633 nm": 60, "650 nm": 60}, "permittivity_at_633_nm": {"ε1": -1.7, "ε2": 28}, "interband_ε2": {"0.5 eV": 109, "0.75 eV": 76, "1 eV": 60, "1.25 eV": 45, "1.5 eV": 36, "2 eV": 27, "3 eV": 20, "5 eV": 11}, "plasmonic_quality_−ε1/ε2_at_633_nm": 0.06, "colour_CIELAB": {"L*": 80, "a*": 1, "b*": 3, "C*": 3}, "sunlight_absorbed_by_an_opaque_piece_percent": 38, "daylight_through_a_10_nm_film_percent": 17, "width_of_hyperbolic_range_eV": 0.0, "absorption_of_a_small_sphere_in_water_um2_per_um3": {"400 to 700 nm": 11, "700 to 1350 nm": 3.6}, "mean_interband_ε2_from_800_to_2500_nm": 61}, "ground_state": {"method": "r²SCAN", "program": "dft", "energy_above_hull_meV_per_atom": 0, "magnetic_order": "none"}, "notes_on_the_results": {"notes": ["The mean ε₁ first rises through zero at 0.52 eV, but with an ε₂ of 106 that is too damped to count as a plasmon. The lowest zero that is sharp, or has little loss, is the plasmon at 22.22 eV.", "The mean ε₂ of the transitions between bands is already over 1 at 0.3 eV, the lowest energy that is looked at, so no onset is given. A clear window, in which it stays under 1 just above the plasmon, is looked for only where the plasmon lies under 5 eV.", "At 633 nm, depending on the polarisation, it reflects 59% along a, 61% along b and 60% along c, a contrast of 2 points.", "The absorption of a small sphere of it in water has no strong, clear peak between 0.5 and 5 eV, but rises to 47 μm² per μm³ by 5 eV. The sphere's plasmon needs ε₁ near −3.5 and a small ε₂.", "From 2.28 eV to 3.14 eV, ε₁ is negative for one polarisation and positive for another, and that is the widest of several such stretches. But to count as hyperbolic it has to be larger in size than ε₂ in both, and no such range is 0.05 eV wide. Within that stretch it comes nearest at 2.68 eV, where ε is 0.80 + 21i along a, −1.7 + 22i along b and −0.04 + 21i along c."]}, "run_times": {"this_property": ["r²SCAN single point with independent-particle optics (76 atoms, 56 k-points, 649 empty bands): 6.2 h on 32 vCPUs (Intel Xeon)."]}}